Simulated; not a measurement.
{"formula": "C11H15N5O3S", "space_group": "P2_1", "property": "spin–orbit splittings at the band edges", "method": {"name": "r²SCAN with spin–orbit coupling", "program": "dft", "known_error": "In our tests on 11 semiconductors with no atom heavier than tellurium, r²SCAN's split-off energies were typically 5% under the measured ones (in Carrier and Wei, arXiv:cond-mat/0403409), while its gaps are usually too narrow, and its spin splittings have had only one test against measurement (Sakano et al., arXiv:1205.3005)."}, "notes": ["The bands, and so the gap, were made self-consistent with spin–orbit coupling, with no atom moved.", "Coordinates of k are in the reciprocal axes of the conventional cell.", "The remaining notes are on the crystal's structure and ground state.", "In a crystal of molecules, the gap in r²SCAN+rVV10 was typically 35 to 45% narrower than by G₀W₀ in our tests."], "values": {"r²SCAN_gap_without_the_coupling_eV": 3.39, "r²SCAN_gap_with_the_coupling_eV": 3.39, "valence_top_at": "near k = (0.42, 0, 0)", "conduction_bottom_at": "zone-boundary point k = (0.5, 0, −0.5)", "valence_spin_splitting_meV": 0, "valence_spin_splitting_coefficient_α_eV_Å": "under 0.05", "conduction_spin_splitting_meV": 0, "conduction_spin_splitting_coefficient_α_eV_Å": "under 0.05"}, "structure": {"cell": {"a": 9.346, "b": 6.422, "c": 10.345, "beta": 98.33}, "sites": [["C", "2a", 0.0162, 0, 0.1193], ["C", "2a", 0.0356, 0.4268, 0.2944], ["C", "2a", 0.0574, 0.5887, 0.7711], ["C", "2a", 0.0938, 0.8196, 0.7851], ["C", "2a", 0.1012, 0.2632, 0.3942], ["C", "2a", 0.3591, 0.2391, 0.5085], ["C", "2a", 0.383, 0.7421, 0.4415], ["C", "2a", 0.3674, 0.7284, 0.0432], ["C", "2a", 0.466, 0.2419, 0.7149], ["C", "2a", 0.4597, 0.234, 0.3248], ["C", "2a", 0.4932, 0.2339, 0.4621], ["H", "2a", 0.001, 0.5645, 0.3432], ["H", "2a", 0.0629, 0.8477, 0.151], ["H", "2a", 0.0668, 0.4695, 0.9643], ["H", "2a", 0.0835, 0.2987, 0.4939], ["H", "2a", 0.1151, 0.4739, 0.2327], ["H", "2a", 0.11, 0.8709, 0.8869], ["H", "2a", 0.1549, 0.4975, 0.7638], ["H", "2a", 0.1978, 0.1612, 0.1482], ["H", "2a", 0.1713, 0.8029, 0.4001], ["H", "2a", 0.2399, 1.0012, 0.719], ["H", "2a", 0.2331, 0.7706, 0.5653], ["H", "2a", 0.3087, 0.8662, 0.067], ["H", "2a", 0.3172, 0.5874, 0.0741], ["H", "2a", 0.3706, 0.7236, 0.9384], ["H", "2a", 0.4682, 0.7293, 0.7478], ["O", "2a", 0.0323, 0.0703, 0.3554], ["O", "2a", 0.1203, 0.1318, 0.0754], ["O", "2a", 0.2229, 0.8524, 0.7287], ["N", "2a", 0.2566, 0.2456, 0.401], ["N", "2a", 0.2483, 0.7476, 0.4705], ["N", "2a", 0.3186, 0.2407, 0.2891], ["N", "2a", 0.3392, 0.2388, 0.6343], ["N", "2a", 0.4004, 0.746, 0.3152], ["S", "2a", 0.4468, 0.2411, 0.881]], "relaxed_in": "r²SCAN+rVV10", "starting_structure": "a measured one from the Crystallography Open Database"}, "ground_state": {"method": "r²SCAN+rVV10", "program": "dft", "energy_above_hull_meV_per_atom": 221, "magnetic_order": "none"}, "notes_on_the_results": {"notes": ["Without the coupling, neither edge is a threefold level that lies clear of the other bands, so no split-off energy is given.", "Spins at the valence edge: the band's two branches lie within 1 meV of each other. Near the zone-boundary point k = (0.5, 0, 0) they have no splitting that is linear in k, or one with a coefficient under 0.05 eV Å.", "Spins at the conduction edge: the band's two branches lie within 1 meV of each other. Near the zone-boundary point k = (0.5, 0, −0.5) they have no splitting that is linear in k, or one with a coefficient under 0.05 eV Å.", "The remaining notes are on the crystal's structure and ground state.", "Its volume ends 7% smaller than in the measured structure from which it began. The calculation leaves out thermal and zero-point expansion."]}, "run_times": {"this_property": ["r²SCAN single point, 2 runs (70 atoms): 15 s (18 k-points) and 16 s (72 k-points) on 16 vCPUs.", "r²SCAN single point with band energies, 3 runs (70 atoms, 18 k-points): from 24 s (bands at 15 k-points) to 43 s (bands at 55 k-points) on 16 vCPUs (Intel Xeon), summing to 1.7 min.", "r²SCAN+SOC single point with band energies (70 atoms, 18 k-points, with a search for the band edges over many further k-points): 6.4 min on 16 vCPUs (Intel Xeon).", "Together these used 2.3 vCPU-hours."]}}